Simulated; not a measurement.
{"material": "amorphous Si₆₁Y₃₉ oxynitride with 31% N", "nominal_atomic_percent": {"N": 18.9, "O": 42.08, "Si": 23.8, "Y": 15.22}, "how_its_cells_were_made": "The learned potential PET-MAD-S 1.6 cooled 6 melts of about 100 atoms (starting temperature 3800 to 4300 K) at 83 to 94 K/ps, with its pressure corrected to DFT's, to 45% of their starting temperature, and then to 300 K in a few ps. VASP, in r²SCAN+rVV10 without spin, then relaxed each glass's atoms and volume at 0 K. Springs kept the hot anions from pairing. So fast a quench leaves more disorder than a real glass has, and the composition may really crystallise or unmix.", "cell": "Number 5 of 6. One cell's values scatter about the glass's.", "atoms_in_the_cell": {"N": 18, "O": 41, "Si": 22, "Y": 16}, "structure": {"method": "A learned potential's quench, last relaxed in r²SCAN+rVV10 by our DFT code.", "cubic_cell_side_angstrom": 10.922, "positions_angstrom": {"N": [[5.3, 9.0, 5.8], [0.79, 7.86, 7.1], [4.21, 8.16, 2.91], [7.38, 2.84, 7.18], [9.42, 3.27, 4.22], [4.15, 7.45, 7.75], [9.77, 4.62, 7.32], [6.14, 5.99, 0.14], [9.31, 8.25, 8.33], [0.64, 8.23, 10.07], [5.23, 3.69, 9.37], [2.6, 7.92, 5.07], [10.34, 5.68, 9.84], [2.85, 9.96, 6.98], [9.37, 7.44, 0.66], [8.64, 9.88, 2.01], [8.02, 10.18, 4.77], [2.05, 10.62, 0.14]], "O": [[7.55, 1.29, 3.3], [10.26, 7.98, 3.15], [6.8, 7.91, 8.94], [2.55, 1.66, 9.27], [1.88, 1.53, 2.01], [4.04, 4.64, 6.81], [7.37, 5.43, 8.09], [7.74, 4.91, 3.05], [10.57, 1.14, 3.57], [1.37, 9.71, 2.62], [4.21, 3.09, 4.57], [7.41, 10.0, 7.35], [2.15, 3.83, 0.42], [1.17, 3.46, 3.73], [1.33, 4.89, 7.88], [10.12, 5.75, 4.63], [7.18, 3.32, 0.07], [4.88, 9.77, 8.7], [0.64, 10.08, 5.65], [10.3, 2.92, 1.65], [10.54, 1.74, 6.44], [3.74, 10.82, 2.29], [4.97, 6.51, 4.75], [6.06, 10.08, 2.77], [8.17, 1.14, 0.44], [3.0, 5.56, 2.25], [0.15, 3.07, 9.24], [7.64, 7.75, 5.99], [5.08, 3.97, 1.45], [10.39, 10.74, 0.14], [5.5, 1.24, 0.59], [2.36, 2.69, 6.48], [0.43, 10.22, 8.74], [7.83, 5.06, 5.65], [4.78, 2.19, 7.18], [6.46, 1.35, 9.15], [4.78, 9.25, 0.48], [7.51, 7.55, 2.72], [1.05, 6.37, 1.03], [8.03, 9.93, 10.05], [3.19, 5.94, 10.36]], "Si": [[6.76, 1.72, 10.7], [2.2, 10.87, 1.82], [1.74, 9.0, 6.16], [7.89, 9.09, 8.64], [4.28, 9.14, 7.33], [0.03, 8.55, 8.46], [10.79, 4.58, 8.69], [5.76, 4.34, 10.9], [2.4, 5.42, 0.74], [4.73, 9.53, 2.08], [8.78, 10.53, 0.43], [8.92, 8.05, 2.15], [10.76, 2.69, 3.21], [7.5, 10.58, 3.19], [10.79, 6.9, 10.88], [8.12, 4.33, 7.17], [6.01, 2.65, 8.19], [3.91, 3.14, 6.14], [4.32, 8.02, 4.61], [8.8, 4.85, 4.3], [7.07, 9.28, 5.87], [0.74, 9.89, 10.38]], "Y": [[10.43, 10.03, 3.85], [5.95, 6.47, 6.73], [2.59, 6.35, 6.82], [3.27, 3.22, 2.65], [0.81, 2.03, 0.06], [1.45, 0.82, 7.34], [8.09, 6.41, 9.99], [4.8, 7.58, 9.96], [9.58, 6.88, 6.45], [5.86, 6.19, 2.51], [3.01, 3.76, 9.02], [8.57, 1.51, 5.57], [0.37, 3.64, 5.87], [4.14, 0.25, 10.11], [1.76, 7.52, 2.93], [8.12, 2.95, 2.12]]}}, "density": {"method": "The volume that VASP's r²SCAN+rVV10 gave after the learned potential's quench.", "known_error": "It was 4% from the measured density (root mean square) in 45 oxide glasses and dense films.", "g_per_cm3": 3.76}, "thermal_conductivity": {"method": "Calculated by the harmonic theory of Allen and Feldman, in r²SCAN+rVV10 without spin, by our plane-wave PAW DFT code. That relaxed the cell's atoms again at its volume, to 0.003 eV/Å, and found its force constants by perturbation theory, at 500 eV and Γ. They were interpolated to 4×4×4 wavevectors, with the long-ranged forces of the Born charges. A mode's diffusivity sums its couplings to the others by the heat flux, and we gave that sum's delta function a Gaussian's standard deviation of 1.4 meV, which is four spacings of the lower half of the modes. The modes have Bose–Einstein statistics, and the structure is frozen at every temperature. Anharmonicity, the long free paths of sound waves, any electrons' heat and a film's interfaces are left out.", "known_error": "It usually reads low, and it failed its check on films. For about 55 bulk oxide glasses at room temperature, it gave a median 0.8 of the measured value, and 0.65 to 1.1 for eight in ten. About a quarter of those were measured as diffusivities, which we multiplied by our own heat capacities. For 19 oxide and nitride films the median was 0.8 too, but that range was 0.5 to 1.6, and it predicted the changes between one laboratory's films no better than assuming none. In–Zn and In–Ga–Zn oxides read 0.45 to 0.75, and no oxide of Hf or Zr could be checked. Other temperatures are nearly unchecked, and the cold values can be much lower still, as Si₃N₄'s was at 100 K.", "at_300_k_w_per_m_k": 0.761, "along_x_y_and_z_at_300_k_w_per_m_k": [0.782, 0.694, 0.807], "by_temperature_w_per_m_k": {"100 K": 0.395, "150 K": 0.538, "200 K": 0.637, "250 K": 0.708, "300 K": 0.761, "400 K": 0.831, "500 K": 0.873, "600 K": 0.9}}, "dielectric_response": {"method": "Perturbation theory in r²SCAN+rVV10 by our DFT code, on a shifted 2×2×2 mesh, with the ions' part from the harmonic modes at Γ. One soft mode can dominate that part in a cell.", "known_error": "These weren't themselves checked against measurements. In 356 oxide cells both constants were a median 2% above those of a method in VASP, whose static constant erred by about 25% against measured oxides. That one was 1.6 to 1.8 times too high for five of nine films with much La or Zr, and only 0.4 to 0.6 of the four highest measured constants, those of Nb₂O₅, SrTa₂O₆, LaLuO₃ and a bismuth borate.", "electronic_dielectric_constant": 3.43, "static_dielectric_constant": 10.8, "mean_born_charges_e": {"N": -2.42, "O": -2.05, "Si": 3.16, "Y": 3.64}}, "run_times": ["r²SCAN+rVV10 relaxation, perturbation theory with a field and Allen–Feldman sums in our DFT code (97 atoms): 453 s on 16 vCPUs (AMD EPYC)."]}